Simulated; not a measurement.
{"formula": "Ba5SrCa4", "space_group": "P4/mmm", "property": "a calculation that gave no result", "of": {"calculation": "relaxation and ground state"}, "method": {"name": "r²SCAN", "program": "dft"}, "structure": {"cell": {"a": 4.729, "c": 24.08}, "sites": [["Ba", "1a", 0, 0, 0], ["Ba", "2g", 0, 0, 0.1958], ["Ba", "2g", 0, 0, 0.3912], ["Sr", "1d", 0.5, 0.5, 0.5], ["Ca", "2h", 0.5, 0.5, 0.0978], ["Ca", "2h", 0.5, 0.5, 0.2934]], "relaxed_in": null, "starting_structure": "a calculated one from the Alexandria database"}, "notes_on_the_results": {"notes": ["The electrons settled in another state when the bands were calculated."]}, "run_times": {"relaxation_and_ground_state": ["The learned potential PET-MAD, first guess at the structure, which DFT may not use (10 atoms): 13 s on 4 vCPUs (AMD EPYC).", "r²SCAN single point, 9 runs (10 atoms): from 13 s (64 k-points, light settings) to 1.9 min (64 k-points, spin-polarised, light settings) on 4 vCPUs (AMD EPYC), summing to 9.3 min.", "r²SCAN single point, 2 runs (20 atoms, spin-polarised, light settings): 20 s (32 k-points) and 28 s (49 k-points) on 16 vCPUs (AMD EPYC).", "r²SCAN relaxation, 3 runs (10 atoms): from 26 s (162 k-points, 6 steps) to 75 s (162 k-points, spin-polarised, 5 steps) on 16 vCPUs (AMD EPYC), summing to 2.2 min.", "r²SCAN single point with band energies, 2 runs (10 atoms, 162 k-points, bands at 62 k-points, spin-polarised): 53 s to 2.0 min each on 16 vCPUs (AMD EPYC).", "r²SCAN single point with band energies, 2 runs (10 atoms, 162 k-points, bands at 62 k-points, spin-polarised): 5.5 to 5.7 min each on 16 vCPUs (AMD EPYC).", "Together these used 5.2 vCPU-hours."]}}